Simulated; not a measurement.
{"formula": "Sn3N4", "space_group": "Fd-3m", "property": "Seebeck coefficient against doping and temperature", "of": {"carriers": "holes"}, "method": {"name": "Boltzmann equation at a constant relaxation time, on r²SCAN's bands with spin–orbit coupling", "program": "The DFT code and BoltzTraP2 26.3.1", "known_error": "In our tests on 18 doped crystals with gaps under 1 eV in r²SCAN, it missed 76 measured coefficients by 24 μV/K in the median, and nine in ten by under 100."}, "notes": ["BoltzTraP2 interpolated the bands from 177 k-points that symmetry leaves distinct, and misses further points near the edges by about 2 meV.", "Each mass is that of one parabolic band with as many holes and the same conductivity or Seebeck coefficient. Those are of the holes alone, and count the undoped crystal's own among them.", "While one sign of carrier conducts, the coefficient depends on how the relaxation time changes with energy, and not on its length. The second set of values has scattering in proportion to the density of states, which in doped crystals missed measurements by more, nearly always falling short, and sometimes had the wrong sign.", "Doping only moves the Fermi level in the static crystal's bands, which is crude at 10²¹ per cm³. Phonon drag and polarons are left out, and whether the crystal can be so doped or so heated isn't calculated."], "caution": "Some of these results are doubtful; see the notes after them.", "values": {"net_doping_per_cm3": [1e+18, 1e+19, 1e+20, 1e+21], "seebeck_coefficient_microvolt_per_K": {"300 K": [840, 642, 444, 246], "600 K": [874, 684, 485, 286], "900 K": [-181, 639, 503, 304]}, "seebeck_coefficient_with_scattering_by_density_of_states_microvolt_per_K": {"300 K": [810, 612, 417, 245], "600 K": [-526, 657, 517, 322], "900 K": [-448, -574, 279, 336]}, "conductivity_over_relaxation_time_1e18_per_ohm_m_s": {"300 K": [0.012, 0.12, 1.2, 12], "600 K": [0.011, 0.11, 1.1, 10], "900 K": [0.05, 0.1, 0.98, 9.7]}, "undoped_seebeck_coefficient_microvolt_per_K": {"600 K": -584, "900 K": -364}, "undoped_seebeck_coefficient_with_scattering_by_density_of_states_microvolt_per_K": {"600 K": -620, "900 K": -372}, "undoped_conductivity_over_relaxation_time_1e18_per_ohm_m_s": {"600 K": 0.0032, "900 K": 0.098}, "undoped_carriers_of_each_sign_per_cm3": {"600 K": 1.4e+16, "900 K": 4.8e+17}, "fermi_level_below_the_valence_band_top_eV": {"300 K": [-0.19, -0.13, -0.07, 0.0], "600 K": [-0.43, -0.31, -0.19, -0.06], "900 K": [-0.66, -0.49, -0.31, -0.13]}, "conductivity_mass_in_electron_masses": {"300 K": [2.3, 2.3, 2.3, 2.4], "600 K": [2.7, 2.7, 2.7, 2.7], "900 K": [2.9, 2.9, 2.9, 2.9]}, "seebeck_mass_in_electron_masses": {"300 K": [15, 15, 15, 14], "600 K": [10, 10, 10, 9.8], "900 K": [7.8, 7.8, 7.8, 7.5]}, "highest_power_factor_over_relaxation_time_1e10_W_per_m_K2_s": {"300 K": 71, "600 K": 85, "900 K": 90}, "doping_at_that_power_factor_per_cm3": {"300 K": 1e+21, "600 K": 1e+21, "900 K": 1e+21}, "seebeck_coefficient_at_that_power_factor_microvolt_per_K": {"300 K": 246, "600 K": 286, "900 K": 304}, "gap_of_these_bands_eV": 0.92}, "structure": {"origin_choice": 2, "cell": {"a": 9.037}, "sites": [["Sn", "8a", 0.125, 0.125, 0.125], ["Sn", "16d", 0.5, 0.5, 0.5], ["N", "32e", 0.259, 0.259, 0.259]], "relaxed_in": "r²SCAN", "starting_structure": "a calculated one from the Materials Project"}, "ground_state": {"method": "r²SCAN", "program": "dft", "energy_above_hull_meV_per_atom": 89, "magnetic_order": "none"}, "notes_on_the_results": {"notes": ["The undoped crystal's own electrons and holes change the coefficient by 10 μV/K or more up to 10¹⁹ per cm³ at 900 K, and the second set's often at heavier doping and lower temperature too. Those values, of which some even have their sign reversed, hang on the gap, and on giving electrons and holes the same relaxation time. r²SCAN usually makes a gap too narrow. HSE06 gives these bands a gap of 1.64 eV.", "The bands have a gap of 0.92 eV, against a gap of 0.92 eV without spin–orbit coupling.", "Within 0.3 eV of their top, the valence bands have maxima at Γ (one valley, shared by 3 bands), at a point near k = (0.65, 0.65, 0.04) (12 valleys, 0.02 eV lower) and at Γ (one valley, shared by 2 bands, 0.11 eV lower). Here k is in the reciprocal axes of the conventional cell. Valleys with a barrier of under 15 meV between them count as one.", "The undoped values hang on the gap, and the coefficient above all on the assumption that electrons and holes have the same relaxation time. At 600 K they hold only for a perfect crystal, since a real one's defects can outnumber so few carriers. At 600 K the coefficient can be tens of μV/K off, since the sums count no state over 18 kT from the Fermi level. At 300 K the gap is too wide for the sums to give them.", "The highest power factor is sought among the dopings of 10¹⁷ to 10²¹ per cm³ that give the coefficient the carriers' own sign, and leave the Fermi level within 0.5 eV of the gap. At 300, 600 and 900 K it is still rising at one of those limits.", "The remaining notes are on the crystal's structure and ground state.", "At its size, the gap in r²SCAN is typically 20 to 40% too narrow, by our tests, and can be under half the real one."]}, "run_times": {"this_property": ["r²SCAN+SOC single point with band energies, 4 runs (14 atoms, 5×5×5 k-mesh): from 7 s (bands at 7 k-points) to 19 s (bands at 98 k-points) on 16 vCPUs (AMD EPYC), summing to 52 s.", "BoltzTraP2, band interpolation and Boltzmann transport (14 atoms, 11 bands, 177 irreducible k-points): 8 s on 4 vCPUs (Intel Xeon).", "BoltzTraP2, band interpolation and search for valleys (14 atoms, 11 bands, 177 irreducible k-points): 9 s on 4 vCPUs (Intel Xeon).", "Together these used 15 vCPU-minutes."]}}